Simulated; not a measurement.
{"material": "amorphous Zr₀.₉Mg₀.₁O₁.₉ on monolayer MoS₂", "family": "amorphous insulators on monolayer channels", "design": {"channel": "MoS2", "host": "Zr", "guest": "Mg", "share": 0.1, "nitrogen": 0}, "what": "one periodic stack of amorphous Zr₀.₉Mg₀.₁O₁.₉ and monolayer MoS₂, with two interfaces", "formula": "Mg4Mo12Zr35H8O78S24", "method": "A stack is periodic, with one perfect trigonal prismatic sheet of 12 formula units between the two faces of a film of the insulator. The film was melted and quenched alone by the learned potential PET-MAD, with every mass set to 25 u, and four hydrogens on each face, which extra anions balance (two H₂O in an oxide). Restraints kept it within 21 Å, the anions apart, and each hydrogen on an anion near its face. That potential, with D3's dispersion, laid the sheet on the film and set the stack's height. Then r²SCAN+rVV10 relaxed its atoms for up to about eight steps at Γ, and r²SCAN at one other k-point lined up the sheet and the film's middle by the potentials at their atoms. The insulator's edges are medians over 6 cells of the glass alone, which PET-MAD quenched and r²SCAN relaxed. They are from PBE0 with 1/ε∞ of exact exchange, in one snapshot of PET-MAD's zero-point and 300 K vibrations. The sheet is cut from the 2H crystal, as r²SCAN+rVV10 relaxes that. Its edges are the free sheet's in HSE06, each moved as spin–orbit coupling moves r²SCAN's. The code is our DFT code, but for the crystal, the spin–orbit shifts and the glass's ε∞, which are VASP's.", "check_against_measurements": {"summary": "This method failed its check, against 20 barriers for holes by photoemission on MoS₂ and WS₂ of one or more layers. A change of insulator was 1.31 eV off (root mean square), where 0.5 was allowed and predicting no change gives 1.28. The values were 1.0 eV off, and the worst, one each of TiO₂ and ZnO, 2.5 eV. Three changes of channel on silica were 0.95 eV off, against 0.57. Six conduction edges by internal photoemission were from 0.4 eV too low to 1.4 eV too high. These figures are from before hydrogen was tethered to the anions in the melt. The channel's gap, which the barrier for electrons subtracts, is unchecked, as are the density, the permittivity and the bonds.", "properties": {}}, "caveats": ["The barriers rest on the dipoles of the film's faces, which the potential and the assumed amount of hydrogen set, and the standard errors leave that out. The potential feels no long-range field, and nothing keeps a film unpolarised. So a stack's barriers are for the film's middle, between faces whose own can differ by 2 eV. An insulator that is grown on a sheet may meet it quite differently, and its screening of the sheet's gap isn't included.", "A stack has a gap if r²SCAN gives it over 0.3 eV at its one k-point. The others are averaged in, and the mean is unsound if they are the majority.", "By our own rule, a cell is partly crystallised if its cations' strongest Bragg peak is over half a perfect crystal's. Glassy ones have 0.15 to 0.4 of it, and some lie between.", "The hybrid's gaps of these glasses can miss those of real films by about 2 eV either way. Silica's is 9.9 eV against a measured 8.9 (Afanas'ev and Stesmans, 2000).", "The quick quench leaves defects in some films, such as molecules of water, or silicon with under four anions."], "against_photoemission": "This very pair wasn't compared. In the check's ZrO₂ on monolayer MoS₂, the barrier for holes is 1.51 eV below one group's measured value. In the check's ZrO₂ on multilayer MoS₂, the barrier for holes is 0.23 eV above one group's measured value. Those two groups' measurements conflict by about 1.7 eV, once the calculated change with thickness is allowed for. This design may miss by another amount.", "this_stack": {"electron_barrier_ev": 1.714, "hole_barrier_ev": 1.717, "r2scan_gap_at_one_k_point_ev": 2.121}, "mean_of_all_stacks": {"electron_barrier_ev": 2.022, "hole_barrier_ev": 1.409, "percent_with_a_gap": 100.0}, "partly_crystallised": false, "strongest_bragg_peak_of_the_cations": 0.49, "closest_pair_across_without_hydrogen": {"atoms": "S–O", "angstrom": 2.89}, "hydrogens_on_no_anion": 0, "oxygens_with_two_or_more_hydrogens": 0, "quench_ps": 14.1, "structure_from_learned_potential": {"lattice_angstrom": [[11.0, 0.0, 0.0], [-5.5, 9.526, 0.0], [0.0, 0.0, 24.646]], "sites_fractional": [["Mo", 0.1611, 0.6692, 0.0539], ["S", 0.8275, 0.3362, 0.991], ["S", 0.8286, 0.3375, 0.1171], ["Mo", 0.3289, 0.0028, 0.0545], ["S", 0.9946, 0.6694, 0.9909], ["S", 0.9945, 0.6695, 0.117], ["Mo", 0.1605, 0.1698, 0.0537], ["S", 0.8267, 0.8366, 0.9911], ["S", 0.8272, 0.8363, 0.1168], ["Mo", 0.327, 0.5038, 0.0535], ["S", 0.9937, 0.1697, 0.9907], ["S", 0.9942, 0.1705, 0.1169], ["Mo", 0.4939, 0.8361, 0.0544], ["S", 0.1606, 0.5031, 0.9905], ["S", 0.1609, 0.5033, 0.1169], ["Mo", 0.4946, 0.336, 0.0539], ["S", 0.163, 0.0037, 0.9916], ["S", 0.1612, 0.0035, 0.1172], ["Mo", 0.6598, 0.6685, 0.0539], ["S", 0.3275, 0.3365, 0.9908], ["S", 0.327, 0.3379, 0.1159], ["Mo", 0.8267, 0.0036, 0.054], ["S", 0.4942, 0.6703, 0.9907], ["S", 0.4937, 0.6691, 0.1169], ["Mo", 0.6611, 0.1701, 0.0544], ["S", 0.3283, 0.8364, 0.9912], ["S", 0.3273, 0.8354, 0.1175], ["Mo", 0.8279, 0.5029, 0.0539], ["S", 0.4946, 0.1693, 0.991], ["S", 0.4954, 0.17, 0.1172], ["Mo", 0.9947, 0.8359, 0.054], ["S", 0.6611, 0.5025, 0.9907], ["S", 0.6612, 0.5029, 0.117], ["Mo", 0.9944, 0.3369, 0.0538], ["S", 0.659, 0.0036, 0.9919], ["S", 0.6607, 0.0033, 0.1176], ["O", 0.6776, 0.5479, 0.4954], ["Zr", 0.4761, 0.0711, 0.6966], ["O", 0.0623, 0.3527, 0.5551], ["Zr", 0.6635, 0.2356, 0.5654], ["O", 0.2556, 0.9359, 0.273], ["Zr", 0.0334, 0.1593, 0.5238], ["O", 0.6522, 0.7824, 0.576], ["O", 0.2074, 0.5814, 0.4669], ["O", 0.4002, 0.8559, 0.4609], ["O", 0.8078, 0.0309, 0.3651], ["Zr", 0.2151, 0.7384, 0.5133], ["O", 0.395, 0.2396, 0.2247], ["O", 0.1893, 0.2597, 0.6194], ["O", 0.0993, 0.7409, 0.8193], ["O", 0.242, 0.4841, 0.2872], ["O", 0.0959, 0.7142, 0.6855], ["Zr", 0.8539, 0.9432, 0.7249], ["Zr", 0.2574, 0.7077, 0.6453], ["Zr", 0.2771, 0.4584, 0.5821], ["O", 0.5462, 0.1659, 0.8313], ["O", 0.3469, 0.0194, 0.3718], ["O", 0.8944, 0.3118, 0.3101], ["O", 0.4064, 0.5612, 0.6547], ["Zr", 0.4259, 0.0658, 0.4449], ["O", 0.6821, 0.8986, 0.7816], ["O", 0.8731, 0.4958, 0.7465], ["Zr", 0.676, 0.9615, 0.6188], ["Zr", 0.6322, 0.6011, 0.7785], ["Zr", 0.7376, 0.054, 0.4589], ["Zr", 0.085, 0.6233, 0.7598], ["Zr", 0.0806, 0.4656, 0.3347], ["Zr", 0.2803, 0.0463, 0.5669], ["O", 0.53, 0.6968, 0.3461], ["O", 0.0114, 0.9195, 0.8763], ["Zr", 0.3812, 0.1369, 0.2923], ["O", 0.0361, 0.5825, 0.5514], ["Mg", 0.9892, 0.2507, 0.7829], ["O", 0.5548, 0.5167, 0.2651], ["O", 0.5022, 0.9699, 0.7567], ["O", 0.3169, 0.0817, 0.7423], ["O", 0.9541, 0.0582, 0.7921], ["O", 0.2714, 0.6882, 0.3635], ["O", 0.5919, 0.4191, 0.8092], ["O", 0.2131, 0.8477, 0.5918], ["O", 0.8505, 0.3455, 0.632], ["Zr", 0.6461, 0.0499, 0.8208], ["Zr", 0.7667, 0.4473, 0.6745], ["Zr", 0.7315, 0.2894, 0.3538], ["Zr", 0.0194, 0.8849, 0.467], ["O", 0.6382, 0.5325, 0.6995], ["O", 0.3288, 0.3233, 0.7446], ["O", 0.0889, 0.0859, 0.4433], ["O", 0.4671, 0.471, 0.5699], ["O", 0.8416, 0.6432, 0.6265], ["O", 0.2284, 0.9334, 0.4879], ["Zr", 0.9987, 0.4334, 0.4813], ["O", 0.9318, 0.4444, 0.4035], ["O", 0.4698, 0.154, 0.5289], ["O", 0.2493, 0.3249, 0.5021], ["Zr", 0.8966, 0.6197, 0.386], ["O", 0.8267, 0.7743, 0.7723], ["O", 0.6643, 0.4077, 0.5952], ["Zr", 0.4073, 0.2238, 0.8037], ["Zr", 0.2305, 0.26, 0.4068], ["Zr", 0.4674, 0.4315, 0.4857], ["O", 0.6044, 0.1071, 0.6285], ["O", 0.0791, 0.2525, 0.7113], ["O", 0.3068, 0.6636, 0.5692], ["Zr", 0.4046, 0.4857, 0.3171], ["Zr", 0.845, 0.5717, 0.5463], ["Zr", 0.8281, 0.9009, 0.8467], ["O", 0.8075, 0.7184, 0.3173], ["O", 0.8555, 0.9662, 0.4906], ["O", 0.4085, 0.2463, 0.441], ["O", 0.0239, 0.6269, 0.3235], ["Mg", 0.7161, 0.3383, 0.7909], ["O", 0.313, 0.2633, 0.3319], ["O", 0.8086, 0.0804, 0.6818], ["O", 0.1546, 0.4812, 0.6526], ["O", 0.3975, 0.4747, 0.4058], ["O", 0.6736, 0.6881, 0.8609], ["O", 0.8157, 0.7567, 0.4233], ["O", 0.9283, 0.2243, 0.4678], ["O", 0.7375, 0.996, 0.8809], ["O", 0.2875, 0.679, 0.7274], ["Mg", 0.0228, 0.8095, 0.6425], ["O", 0.7108, 0.4535, 0.366], ["O", 0.6714, 0.8056, 0.677], ["O", 0.3433, 0.12, 0.6414], ["O", 0.4604, 0.6087, 0.7657], ["O", 0.1155, 0.4564, 0.78], ["O", 0.0648, 0.8412, 0.3867], ["Zr", 0.7001, 0.7536, 0.4992], ["O", 0.0303, 0.9703, 0.6814], ["O", 0.459, 0.8661, 0.6565], ["Zr", 0.9804, 0.2653, 0.6404], ["O", 0.5771, 0.1921, 0.3017], ["O", 0.8024, 0.3742, 0.5105], ["Zr", 0.7315, 0.8177, 0.3634], ["O", 0.4841, 0.6262, 0.4875], ["O", 0.617, 0.2691, 0.7165], ["Zr", 0.6014, 0.6136, 0.6316], ["O", 0.8892, 0.0972, 0.5874], ["O", 0.9929, 0.663, 0.4652], ["O", 0.8891, 0.7714, 0.5314], ["O", 0.1219, 0.3508, 0.3862], ["O", 0.6627, 0.0506, 0.5322], ["O", 0.2662, 0.1753, 0.8588], ["O", 0.6343, 0.146, 0.4197], ["O", 0.6301, 0.8436, 0.4336], ["Zr", 0.202, 0.8213, 0.3388], ["Zr", 0.4072, 0.6905, 0.4223], ["Zr", 0.2697, 0.4747, 0.727], ["O", 0.0988, 0.0237, 0.5479], ["Zr", 0.212, 0.1618, 0.6911], ["O", 0.8079, 0.2261, 0.7992], ["Mg", 0.5057, 0.7983, 0.7323], ["H", 0.8732, 0.114, 0.345], ["H", 0.5365, 0.4426, 0.2393], ["H", 0.7425, 0.6437, 0.2929], ["H", 0.3341, 0.2432, 0.1976], ["H", 0.0723, 0.8044, 0.8358], ["H", 0.1757, 0.0916, 0.8667], ["H", 0.6088, 0.6524, 0.8908], ["H", 0.0233, 0.8874, 0.9111]]}, "structure_after_r2scan": {"lattice_angstrom": [[11.0, 0.0, 0.0], [-5.5, 9.526, 0.0], [0.0, 0.0, 24.646]], "sites_fractional": [["Mo", 0.1537, 0.6852, 0.0522], ["S", 0.82, 0.3516, 0.9886], ["S", 0.821, 0.3524, 0.1155], ["Mo", 0.3211, 0.0187, 0.0526], ["S", 0.9872, 0.6853, 0.9888], ["S", 0.9868, 0.6851, 0.1156], ["Mo", 0.1532, 0.1851, 0.0521], ["S", 0.8199, 0.852, 0.9889], ["S", 0.8199, 0.8517, 0.1154], ["Mo", 0.3201, 0.5187, 0.0521], ["S", 0.9864, 0.1846, 0.9884], ["S", 0.9865, 0.1851, 0.1154], ["Mo", 0.4868, 0.8518, 0.0526], ["S", 0.1537, 0.5188, 0.9886], ["S", 0.1533, 0.5183, 0.1155], ["Mo", 0.4868, 0.3512, 0.0522], ["S", 0.1555, 0.0194, 0.9896], ["S", 0.1537, 0.0187, 0.1158], ["Mo", 0.6533, 0.6846, 0.0521], ["S", 0.3201, 0.3517, 0.9887], ["S", 0.3198, 0.352, 0.1151], ["Mo", 0.8197, 0.0186, 0.0521], ["S", 0.4869, 0.6855, 0.9887], ["S", 0.4869, 0.6846, 0.1156], ["Mo", 0.6536, 0.1854, 0.0524], ["S", 0.3207, 0.8522, 0.989], ["S", 0.32, 0.8514, 0.116], ["Mo", 0.8203, 0.5185, 0.0521], ["S", 0.4869, 0.1847, 0.9887], ["S", 0.488, 0.1852, 0.1156], ["Mo", 0.9871, 0.852, 0.0523], ["S", 0.6531, 0.5176, 0.9888], ["S", 0.6535, 0.518, 0.1155], ["Mo", 0.987, 0.3518, 0.0519], ["S", 0.6521, 0.0188, 0.9897], ["S", 0.6537, 0.0187, 0.116], ["O", 0.6803, 0.5426, 0.4954], ["Zr", 0.4811, 0.0694, 0.6965], ["O", 0.0658, 0.3482, 0.5556], ["Zr", 0.6668, 0.2314, 0.5652], ["O", 0.2585, 0.935, 0.2729], ["Zr", 0.0352, 0.1535, 0.5245], ["O", 0.6546, 0.7776, 0.5758], ["O", 0.2112, 0.5795, 0.467], ["O", 0.4035, 0.8534, 0.4612], ["O", 0.8088, 0.028, 0.366], ["Zr", 0.2172, 0.7355, 0.5137], ["O", 0.3907, 0.2373, 0.2253], ["O", 0.193, 0.255, 0.6201], ["O", 0.1088, 0.7373, 0.8217], ["O", 0.2434, 0.4746, 0.2902], ["O", 0.0952, 0.7052, 0.6854], ["Zr", 0.8569, 0.94, 0.7255], ["Zr", 0.2608, 0.7035, 0.6454], ["Zr", 0.2794, 0.4536, 0.5826], ["O", 0.5454, 0.1601, 0.8318], ["O", 0.3486, 0.016, 0.3717], ["O", 0.8982, 0.3035, 0.3128], ["O", 0.4089, 0.5588, 0.6548], ["Zr", 0.4272, 0.0621, 0.445], ["O", 0.6857, 0.8977, 0.7816], ["O", 0.8757, 0.4927, 0.7479], ["Zr", 0.6792, 0.9577, 0.6189], ["Zr", 0.6332, 0.5943, 0.778], ["Zr", 0.7393, 0.0482, 0.4591], ["Zr", 0.0884, 0.6196, 0.7607], ["Zr", 0.0832, 0.4617, 0.3368], ["Zr", 0.2832, 0.044, 0.5672], ["O", 0.5327, 0.6926, 0.347], ["O", 0.0072, 0.9034, 0.8764], ["Zr", 0.3834, 0.1351, 0.2928], ["O", 0.0389, 0.5765, 0.5506], ["Mg", 0.9909, 0.2459, 0.7838], ["O", 0.562, 0.5115, 0.2667], ["O", 0.5047, 0.967, 0.7567], ["O", 0.3214, 0.0795, 0.7434], ["O", 0.9569, 0.0528, 0.7932], ["O", 0.2755, 0.6868, 0.3637], ["O", 0.5929, 0.4136, 0.8095], ["O", 0.2153, 0.8439, 0.592], ["O", 0.8559, 0.3429, 0.6331], ["Zr", 0.6458, 0.0447, 0.822], ["Zr", 0.7738, 0.4464, 0.6749], ["Zr", 0.7341, 0.2855, 0.355], ["Zr", 0.0207, 0.8809, 0.4673], ["O", 0.6407, 0.5273, 0.6989], ["O", 0.3308, 0.3191, 0.7461], ["O", 0.0913, 0.082, 0.4439], ["O", 0.4704, 0.4667, 0.5705], ["O", 0.8453, 0.6388, 0.6261], ["O", 0.2313, 0.931, 0.4884], ["Zr", 0.0041, 0.4272, 0.4813], ["O", 0.9329, 0.4417, 0.4046], ["O", 0.4732, 0.1518, 0.529], ["O", 0.2517, 0.3201, 0.5025], ["Zr", 0.8985, 0.6166, 0.3869], ["O", 0.8266, 0.7693, 0.7729], ["O", 0.6683, 0.4021, 0.5956], ["Zr", 0.4074, 0.2188, 0.8056], ["Zr", 0.2312, 0.257, 0.4081], ["Zr", 0.47, 0.426, 0.4864], ["O", 0.6096, 0.1038, 0.6287], ["O", 0.0819, 0.2472, 0.7121], ["O", 0.3083, 0.6587, 0.5694], ["Zr", 0.4105, 0.4818, 0.3183], ["Zr", 0.8484, 0.5666, 0.546], ["Zr", 0.8276, 0.8942, 0.8469], ["O", 0.8097, 0.7125, 0.3183], ["O", 0.8579, 0.9607, 0.4908], ["O", 0.4076, 0.2408, 0.4413], ["O", 0.0266, 0.6215, 0.3243], ["Mg", 0.7182, 0.3337, 0.7911], ["O", 0.3123, 0.2582, 0.333], ["O", 0.8127, 0.0761, 0.682], ["O", 0.1568, 0.4764, 0.6528], ["O", 0.4023, 0.4699, 0.4057], ["O", 0.6689, 0.6825, 0.8602], ["O", 0.8177, 0.753, 0.4234], ["O", 0.9296, 0.2173, 0.469], ["O", 0.7352, 0.9872, 0.8817], ["O", 0.2892, 0.6742, 0.7275], ["Mg", 0.0263, 0.8056, 0.6422], ["O", 0.7129, 0.4499, 0.3667], ["O", 0.6756, 0.8017, 0.6771], ["O", 0.3455, 0.1142, 0.6421], ["O", 0.463, 0.605, 0.7654], ["O", 0.1177, 0.4516, 0.78], ["O", 0.0665, 0.8375, 0.3863], ["Zr", 0.7024, 0.7483, 0.4995], ["O", 0.0336, 0.9652, 0.6827], ["O", 0.4619, 0.8619, 0.6566], ["Zr", 0.9839, 0.2611, 0.6408], ["O", 0.5797, 0.1898, 0.3025], ["O", 0.8068, 0.3697, 0.5106], ["Zr", 0.7344, 0.8149, 0.3631], ["O", 0.4859, 0.6204, 0.4876], ["O", 0.6226, 0.2667, 0.7161], ["Zr", 0.6039, 0.6102, 0.6317], ["O", 0.8917, 0.0934, 0.5875], ["O", 0.9972, 0.6631, 0.4656], ["O", 0.8911, 0.7665, 0.5317], ["O", 0.1248, 0.354, 0.392], ["O", 0.6641, 0.0443, 0.5324], ["O", 0.2656, 0.1692, 0.8613], ["O", 0.6362, 0.1419, 0.4203], ["O", 0.6325, 0.8385, 0.4339], ["Zr", 0.2034, 0.8176, 0.3384], ["Zr", 0.4093, 0.6871, 0.4229], ["Zr", 0.2719, 0.4703, 0.7271], ["O", 0.1, 0.0179, 0.5488], ["Zr", 0.2146, 0.1564, 0.6922], ["O", 0.8086, 0.2197, 0.8004], ["Mg", 0.508, 0.7948, 0.7328], ["H", 0.868, 0.1115, 0.3445], ["H", 0.5428, 0.4416, 0.2389], ["H", 0.7441, 0.6372, 0.2941], ["H", 0.3292, 0.2472, 0.2003], ["H", 0.0771, 0.7996, 0.8359], ["H", 0.1764, 0.0832, 0.8679], ["H", 0.5985, 0.6525, 0.8881], ["H", 0.0169, 0.8635, 0.9098]]}, "definitions": "The barrier for holes is the channel's valence edge less the insulator's, and that for electrons is the insulator's conduction edge less the channel's. By our own rule, the glass's valence edge passes over one filled level for every 20 anions, which in oxides usually puts it 0.2 to 0.7 eV under the highest, and with nitrogen can put it further. Its conduction edge passes over up to as many empty levels that are spread over fewer than ten atoms.", "run_times": ["r²SCAN and HSE06 on the channel in our DFT code, 2 runs (3 to 12 atoms): 8 to 30 s each on 16 vCPUs (AMD EPYC, Intel Xeon).", "melt, quench and vibrations of the glass with PET-MAD, 6 runs (104 atoms): 2,527 to 2,628 s each on 4 vCPUs (AMD EPYC).", "r²SCAN relaxation of the glass in our DFT code, 6 runs (104 atoms): 164 to 568 s each on 16 vCPUs (AMD EPYC).", "levels of the glass in our DFT code, once with HSE06 and twice with dielectric-dependent PBE0, 6 runs (104 atoms): 197 to 679 s each on 16 vCPUs (AMD EPYC, Intel Xeon).", "melt and quench of the film with PET-MAD, 16 runs (125 atoms): 1,475 to 3,517 s each on 4 vCPUs (AMD EPYC).", "relaxation of the sheet on the film with PET-MAD and D3, 16 runs (161 atoms): 392 to 826 s each on 4 vCPUs (AMD EPYC).", "r²SCAN+rVV10 relaxation of the stack in our DFT code, 16 runs (161 atoms): 52 to 155 s each on 16 vCPUs (AMD EPYC, Intel Xeon)."]}